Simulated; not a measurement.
{"formula": "Ba4PHS2", "space_group": "Imma", "property": "Bader charges", "method": {"name": "r²SCAN+rVV10, with Bader's analysis of the density", "program": "our DFT code", "known_error": "In our tests on over 100 crystals, our DFT code's and VASP's mean charges of an element differed by 0.01 e in the median, and by about 0.3 e at most, in perchlorates, where our DFT code's match a calculation with all the electrons."}, "notes": ["A Bader charge is not an oxidation state: in a salt it's usually smaller, and in an alloy it also counts how the atoms share the space.", "Our own script averages the atoms' charges, and gives any maximum of the density on a bond between two like atoms of a non-metal or metalloid to those atoms."], "caution": "The crystal's structure or ground state is in some doubt; see the notes after the results.", "structure": {"cell": {"a": 9.055, "b": 9.058, "c": 12.639}, "sites": [["Ba", "8h", 0, 0.0033, 0.2488], ["Ba", "8i", 0.2428, 0.25, 0.4977], ["P", "4c", 0.25, 0.25, 0.25], ["H", "4a", 0, 0, 0], ["S", "4b", 0, 0, 0.5], ["S", "4d", 0.25, 0.25, 0.75]], "relaxed_in": "r²SCAN+rVV10", "starting_structure": "a calculated one from the Alexandria database"}, "values": {"mean_charges_e": {"Ba": 1.4, "P": -1.89, "H": -0.78, "S": -1.47}, "mean_basin_volumes_Å3": {"Ba": 29.9, "P": 42.5, "H": 22.1, "S": 37.4}}, "ground_state": {"method": "r²SCAN+rVV10", "program": "our DFT code", "energy_above_hull_meV_per_atom": 70, "magnetic_order": "none"}, "notes_on_the_results": {"notes": ["The remaining notes are on the crystal's structure and ground state.", "At its size, the gap in r²SCAN+rVV10 is typically 20 to 40% too narrow, by our tests, and can be under half the real one."]}, "run_times": {"this_property": ["Our DFT code, r²SCAN+rVV10 single point with Bader charges (16 atoms, 72 k-points): 21 s on 16 vCPUs (Intel Xeon)."]}}